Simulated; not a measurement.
{"material": "amorphous Zr₀.₈Ta₀.₂O₂.₁ on Si₃Ge", "family": "amorphous insulators on silicon, germanium and other cubic channels", "design": {"channel": "Si3Ge", "host": "Zr", "guest": "Ta", "share": 0.2, "nitrogen": 0}, "what": "one cell of amorphous Zr₀.₈Ta₀.₂O₂.₁", "formula": "Ta6Zr24O63", "method": "Quenched from the melt with the learned potential PET-MAD, which also gave the vibrations, and relaxed with its cell in r²SCAN (our DFT code). The gap with vibrations is from one snapshot, so its difference from the gap at rest is noisy. A gap is at Γ. It passes over one filled level for every 20 anions, and up to as many empty ones that are spread over fewer than ten atoms. The optical permittivity is from r²SCAN in VASP.", "check_against_measurements": {"summary": "This method failed its check, against internal photoemission from one group on 12 channels and photoemission from seven groups on silicon. Between channels, a change in the insulator's conduction edge over the channel's valence edge was 0.68 eV off (root mean square), where 0.5 was allowed and predicting no change gives 0.70. A change of insulator was 0.69 eV off for electrons, against 0.64, and 0.87 for holes, against 0.92. Without silica, both were about twice as far off as predicting no change. Against internal photoemission, the conduction edges of insulators other than silica lay 0.5 eV too low on silicon, on average, and 0.5 eV too high on germanium. Barriers for holes were 0.7 eV too high on average, and Al₂O₃'s and HfO₂'s on silicon 0.9 to 2.3 eV too high. Nine of the alloy channels weren't compared, SiGe among them. The channel's gap, which the barrier for electrons subtracts, is unchecked, as are the density, the permittivity and the bonds.", "properties": {}}, "caveats": ["By our own rule, a cell is partly crystallised if its cations' strongest Bragg peak is over half a perfect crystal's. Glassy ones have 0.15 to 0.4 of it, and some lie between.", "The hybrid's gaps of these glasses can miss those of real films by about 2 eV either way. Silica's is 9.9 eV against a measured 8.9 (Afanas'ev and Stesmans, 2000)."], "quench_ps": 14.1, "partly_crystallised": false, "density_g_cm3": 5.793, "optical_permittivity_zz": 4.397, "gap_ev": {"r2scan": 3.882, "hse06": 4.97, "dielectric_dependent_pbe0": 5.525, "dielectric_dependent_pbe0_with_vibrations": 5.203}, "cations": {"Ta": {"anions_around": 6.667, "median_bond_angstrom": 2.033}, "Zr": {"anions_around": 6.458, "median_bond_angstrom": 2.143}}, "largest_force_left_ev_angstrom": 0.055, "structure_from_learned_potential": {"lattice_angstrom": [[10.784, 0.0, 0.0], [0.0, 10.784, 0.0], [0.0, 0.0, 10.784]], "sites_fractional": [["O", 0.4962, 0.237, 0.3806], ["O", 0.1465, 0.4316, 0.4259], ["O", 0.8102, 0.8788, 0.9627], ["Zr", 0.6011, 0.5019, 0.8199], ["Zr", 0.3401, 0.3709, 0.4276], ["Zr", 0.3253, 0.3897, 0.749], ["O", 0.1998, 0.5008, 0.6667], ["O", 0.9812, 0.5893, 0.7676], ["Zr", 0.5474, 0.629, 0.5183], ["O", 0.472, 0.0713, 0.5839], ["O", 0.22, 0.4762, 0.9047], ["Zr", 0.0099, 0.2691, 0.1315], ["Zr", 0.9529, 0.5939, 0.1807], ["Zr", 0.8891, 0.1068, 0.6706], ["O", 0.4066, 0.2198, 0.0664], ["O", 0.7177, 0.8656, 0.3369], ["O", 0.4268, 0.5751, 0.1084], ["Zr", 0.131, 0.6015, 0.5218], ["O", 0.9784, 0.9517, 0.3419], ["O", 0.9214, 0.2424, 0.7915], ["Ta", 0.6415, 0.9821, 0.957], ["O", 0.9573, 0.4245, 0.253], ["O", 0.502, 0.6875, 0.3039], ["O", 0.9382, 0.1223, 0.0326], ["O", 0.9232, 0.6542, 0.0067], ["O", 0.4763, 0.6039, 0.7068], ["O", 0.1121, 0.8118, 0.8719], ["Ta", 0.3199, 0.618, 0.2626], ["O", 0.7298, 0.7046, 0.5278], ["O", 0.1754, 0.3053, 0.0873], ["O", 0.6173, 0.8009, 0.05], ["O", 0.2151, 0.7319, 0.6618], ["O", 0.3504, 0.5658, 0.4501], ["O", 0.2172, 0.9949, 0.3163], ["O", 0.6701, 0.1694, 0.0128], ["Zr", 0.6297, 0.3275, 0.5087], ["Zr", 0.8422, 0.604, 0.6451], ["Ta", 0.7535, 0.694, 0.9887], ["O", 0.7378, 0.6511, 0.8129], ["O", 0.4209, 0.9424, 0.0102], ["O", 0.9958, 0.9788, 0.5674], ["Zr", 0.4228, 0.7909, 0.7386], ["O", 0.2733, 0.224, 0.7919], ["Zr", 0.6149, 0.0303, 0.6793], ["Zr", 0.9912, 0.955, 0.9649], ["O", 0.9933, 0.2191, 0.5445], ["O", 0.365, 0.4287, 0.2536], ["O", 0.9513, 0.4971, 0.5291], ["O", 0.6404, 0.0081, 0.1356], ["O", 0.1925, 0.0185, 0.9883], ["O", 0.2297, 0.9939, 0.55], ["Zr", 0.574, 0.858, 0.2352], ["Ta", 0.8048, 0.2492, 0.9206], ["O", 0.5822, 0.8735, 0.8046], ["O", 0.7955, 0.3288, 0.4212], ["O", 0.4786, 0.8006, 0.5632], ["O", 0.5246, 0.0894, 0.8493], ["O", 0.6218, 0.3472, 0.1801], ["O", 0.9771, 0.7317, 0.5643], ["O", 0.7675, 0.9572, 0.5935], ["O", 0.0835, 0.842, 0.0925], ["Ta", 0.9674, 0.3519, 0.4239], ["O", 0.7589, 0.6248, 0.1757], ["O", 0.7583, 0.0664, 0.8283], ["Zr", 0.1177, 0.8442, 0.2717], ["O", 0.8826, 0.3629, 0.0281], ["O", 0.0181, 0.2092, 0.3096], ["O", 0.6765, 0.4868, 0.6251], ["O", 0.6401, 0.5512, 0.997], ["O", 0.327, 0.7171, 0.9013], ["O", 0.2502, 0.2074, 0.4357], ["Zr", 0.3213, 0.4174, 0.0531], ["O", 0.179, 0.567, 0.1651], ["Zr", 0.5939, 0.5246, 0.199], ["O", 0.0124, 0.0106, 0.7906], ["Zr", 0.1409, 0.9075, 0.6881], ["O", 0.3013, 0.7869, 0.1707], ["O", 0.6995, 0.3512, 0.8311], ["O", 0.4463, 0.4112, 0.8914], ["O", 0.2003, 0.7111, 0.3764], ["Zr", 0.5498, 0.1799, 0.1764], ["Zr", 0.3736, 0.0656, 0.4326], ["Zr", 0.8563, 0.8497, 0.4618], ["Zr", 0.0903, 0.0801, 0.4349], ["O", 0.966, 0.7157, 0.3098], ["Ta", 0.2684, 0.8502, 0.0041], ["O", 0.442, 0.3639, 0.595], ["O", 0.7073, 0.1913, 0.6155], ["O", 0.4754, 0.0098, 0.2878], ["O", 0.589, 0.4842, 0.3948], ["Zr", 0.1471, 0.6266, 0.8207], ["O", 0.3077, 0.9413, 0.7853], ["Zr", 0.3476, 0.1063, 0.9124]]}, "structure_after_r2scan": {"lattice_angstrom": [[10.454, -0.242, -0.201], [-0.242, 10.905, -0.131], [-0.201, -0.131, 10.781]], "sites_fractional": [["O", 0.4909, 0.2423, 0.3766], ["O", 0.1456, 0.4307, 0.4325], ["O", 0.8118, 0.8792, 0.9663], ["Zr", 0.6065, 0.4964, 0.8162], ["Zr", 0.344, 0.3751, 0.4214], ["Zr", 0.3142, 0.384, 0.7446], ["O", 0.1919, 0.5021, 0.6706], ["O", 0.9763, 0.5681, 0.7853], ["Zr", 0.5532, 0.628, 0.5204], ["O", 0.4765, 0.0777, 0.5745], ["O", 0.2383, 0.4766, 0.9083], ["Zr", 0.0138, 0.2711, 0.131], ["Zr", 0.9518, 0.5932, 0.1961], ["Zr", 0.8882, 0.1032, 0.668], ["O", 0.398, 0.2022, 0.0489], ["O", 0.7019, 0.8733, 0.3432], ["O", 0.423, 0.5785, 0.1166], ["Zr", 0.1414, 0.6061, 0.5198], ["O", 0.9746, 0.9436, 0.3292], ["O", 0.9323, 0.2384, 0.7922], ["Ta", 0.6426, 0.981, 0.9593], ["O", 0.9533, 0.4222, 0.2549], ["O", 0.506, 0.6909, 0.3175], ["O", 0.9463, 0.1221, 0.0279], ["O", 0.9252, 0.6581, 0.0227], ["O", 0.4778, 0.5992, 0.7068], ["O", 0.1145, 0.8057, 0.8712], ["Ta", 0.3188, 0.6268, 0.2706], ["O", 0.7387, 0.696, 0.5182], ["O", 0.1818, 0.3164, 0.0839], ["O", 0.6165, 0.7972, 0.0579], ["O", 0.2292, 0.7244, 0.6674], ["O", 0.347, 0.5693, 0.4568], ["O", 0.2125, 0.0051, 0.3061], ["O", 0.6669, 0.173, 0.0129], ["Zr", 0.627, 0.3151, 0.5212], ["Zr", 0.8527, 0.6069, 0.6519], ["Ta", 0.7548, 0.6981, 0.9922], ["O", 0.7425, 0.6546, 0.8152], ["O", 0.4374, 0.9513, 0.0104], ["O", 0.9859, 0.982, 0.5551], ["Zr", 0.4188, 0.7763, 0.7429], ["O", 0.2594, 0.2169, 0.7754], ["Zr", 0.6066, 0.0002, 0.672], ["Zr", 0.0004, 0.9575, 0.9592], ["O", 0.9889, 0.2206, 0.5409], ["O", 0.322, 0.4451, 0.2515], ["O", 0.9518, 0.5058, 0.5263], ["O", 0.6534, 0.0114, 0.1402], ["O", 0.2024, 0.0173, 0.9786], ["O", 0.2224, 0.9865, 0.539], ["Zr", 0.5559, 0.8667, 0.2244], ["Ta", 0.8056, 0.2441, 0.9108], ["O", 0.5823, 0.8658, 0.8187], ["O", 0.7833, 0.3309, 0.4205], ["O", 0.5047, 0.8105, 0.5834], ["O", 0.5305, 0.0827, 0.8355], ["O", 0.5523, 0.3633, 0.1548], ["O", 0.9948, 0.7439, 0.5925], ["O", 0.7664, 0.9411, 0.6013], ["O", 0.0972, 0.8529, 0.0928], ["Ta", 0.9641, 0.3524, 0.4267], ["O", 0.7583, 0.631, 0.1862], ["O", 0.763, 0.062, 0.8302], ["Zr", 0.1228, 0.8405, 0.2748], ["O", 0.884, 0.3587, 0.0261], ["O", 0.0092, 0.2117, 0.3079], ["O", 0.6813, 0.4883, 0.6238], ["O", 0.6382, 0.5531, 0.9948], ["O", 0.3326, 0.72, 0.9135], ["O", 0.2472, 0.212, 0.4394], ["Zr", 0.3515, 0.3982, 0.0519], ["O", 0.1513, 0.6212, 0.1884], ["Zr", 0.5903, 0.5363, 0.2082], ["O", 0.0173, 0.0005, 0.7821], ["Zr", 0.1302, 0.8938, 0.6731], ["O", 0.3279, 0.7997, 0.1774], ["O", 0.7031, 0.3455, 0.82], ["O", 0.4547, 0.3938, 0.8802], ["O", 0.2246, 0.7341, 0.3939], ["Zr", 0.5435, 0.1748, 0.1653], ["Zr", 0.3696, 0.0743, 0.4249], ["Zr", 0.8512, 0.8471, 0.4544], ["Zr", 0.0818, 0.082, 0.4274], ["O", 0.9722, 0.7107, 0.3393], ["Ta", 0.2743, 0.8543, 0.0083], ["O", 0.4391, 0.3646, 0.5976], ["O", 0.7105, 0.1759, 0.6096], ["O", 0.4708, 0.0242, 0.2757], ["O", 0.5686, 0.4781, 0.3959], ["Zr", 0.1518, 0.618, 0.8275], ["O", 0.3112, 0.9339, 0.7754], ["Zr", 0.3484, 0.0993, 0.8811]]}, "run_times": ["r²SCAN and HSE06 on the channel's crystal in our DFT code (8 atoms): 120 s on 16 vCPUs (Intel Xeon).", "melt, quench and vibrations of the glass with PET-MAD, 6 runs (93 atoms): 1,764 to 1,951 s each on 4 vCPUs (AMD EPYC).", "r²SCAN relaxation of the glass in our DFT code, 6 runs (93 atoms): 109 to 373 s each on 16 vCPUs (AMD EPYC, Intel Xeon).", "levels of the glass in our DFT code, once with HSE06 and twice with dielectric-dependent PBE0, 6 runs (93 atoms): 173 to 375 s each on 16 vCPUs (AMD EPYC).", "melt and quench of the insulator on the channel with PET-MAD, 10 runs (228 atoms): 988 to 1,588 s each on 16 vCPUs (AMD EPYC, Intel Xeon).", "r²SCAN relaxation of the stack in our DFT code, 10 runs (228 atoms): 151 to 380 s each on 16 vCPUs (AMD EPYC, Intel Xeon)."]}